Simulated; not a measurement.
{"formula": "CaAl2O4", "space_group": "P2_1/c", "property": "surface energy and band edges", "of": {"face": "(1 0 0)", "termination": "half a plane of Ca, with O at 0.17 Å beneath it as cut"}, "method": {"name": "r²SCAN on a slab", "program": "dft"}, "notes": ["The cut leaves half of one plane on each side, and a face that ends in a whole plane can have very different values.", "The cut breaks 13.6 Ca–O (2.33 to 2.86 Å) and 4.5 Al–O (1.76 Å) bonds per nm², besides 2.3 Ca–O (3.00 Å) contacts, for the two new faces together.", "The slab is bare and stoichiometric. A learned potential (PET-OMat) chose its cut and starting positions, from which r²SCAN relaxed it, with its middle held.", "The remaining notes are on the crystal's structure and ground state.", "The measured crystal that matches it was made under high pressure, and may be only metastable at normal pressure.", "A real form can lie above another if it is made at high pressure or temperature. DFT can also misrank two forms, as r²SCAN puts rutile above anatase, and hcp Co above bcc.", "The gap in r²SCAN is typically 20 to 30% too narrow, by our tests."], "caution": "Some of these results are doubtful; see the notes after them.", "structure": {"cell": {"a": 7.937, "b": 8.604, "c": 10.274, "beta": 94.99}, "sites": [["Ca", "4e", 0.0008, 0.2141, 0.128], ["Ca", "4e", 0.4653, 0.2413, 0.1461], ["Al", "4e", 0.1787, 0.5559, 0.1388], ["Al", "4e", 0.2255, 0.0591, 0.3682], ["Al", "4e", 0.2934, 0.6081, 0.6162], ["Al", "4e", 0.304, 0.0976, 0.8901], ["O", "4e", 0.0212, 0.5156, 0.8301], ["O", "4e", 0.151, 0.7424, 0.0726], ["O", "4e", 0.2147, 0.0654, 0.0393], ["O", "4e", 0.23, 0.2442, 0.2921], ["O", "4e", 0.2712, 0.0777, 0.5376], ["O", "4e", 0.2844, 0.5752, 0.2974], ["O", "4e", 0.3495, 0.5665, 0.7824], ["O", "4e", 0.4886, 0.6578, 0.5612]], "relaxed_in": "r²SCAN", "starting_structure": "a measured one from the Crystallography Open Database", "slab": {"atoms": 168, "thickness_A": 23.7, "surface_cell": {"a": 8.6, "b": 10.27, "gamma": 90.0}}}, "values": {"surface_energy_J_per_m2": null, "ionisation_energy_eV": null, "electron_affinity_eV": null}, "ground_state": {"method": "r²SCAN", "program": "dft", "energy_above_hull_meV_per_atom": 10, "magnetic_order": "none"}, "notes_on_the_results": {"notes": ["More than 3.5 Å below the face, neighbouring atoms move 1.0 Å against each other as the slab relaxes, so it may no longer be a piece of this crystal. So its figures are unreliable, and none is given as a value.", "The remaining notes are on the crystal's structure and ground state.", "The crystal lies 10 meV per atom above another structure of this formula, one from the Materials Project in space group P2_1/m."], "on_the_method": {"known_error": "None applies, since it gives no value."}}, "run_times": {"this_property": ["The learned potential PET-OMat, first guess at the structure, which DFT may not use (56 atoms): 13 s on 4 vCPUs (AMD EPYC).", "The learned potential PET-OMat, screening and relaxations of candidate slabs, 4 runs: from 4.3 min (at most 128 atoms, 1 face) to 17 min (at most 200 atoms, 5 faces) on 16 vCPUs (AMD EPYC), summing to 41 min.", "r²SCAN relaxation in a fixed cell, 10 runs (cell with vacuum): from 30 s (56 atoms, 6 k-points, 7 steps) to 4.3 min (168 atoms, 6 k-points, 9 steps) on 16 vCPUs (AMD EPYC), summing to 17 min.", "r²SCAN single point, 15 runs: from 13 s (56 atoms, 18 k-points) to 1.8 min (168 atoms, 6 k-points, cell with vacuum) on 16 vCPUs (AMD EPYC), summing to 11 min.", "r²SCAN single point (56 atoms, 4 k-points, cell with vacuum): 56 s on 4 vCPUs (AMD EPYC).", "r²SCAN single point with band energies, 6 runs: from 17 s (56 atoms, 12 k-points, bands at 1 k-point) to 5.6 min (168 atoms, 6 k-points, bands at 17 k-points, cell with vacuum) on 16 vCPUs (AMD EPYC), summing to 17 min.", "r²SCAN single point with band energies (56 atoms, 8 k-points, bands at 1 k-point): 33 s on 4 vCPUs (AMD EPYC).", "HSE06 single point with band energies (56 atoms, 8 k-points, bands at 2 k-points): 46 s on 16 vCPUs (AMD EPYC).", "HSE06 single point, 2 runs (56 atoms, 4 k-points, cell with vacuum): 9.9 to 13 min each on 16 vCPUs (AMD EPYC).", "Together these used 29 vCPU-hours.", "These runs were for 5 cuts of its faces together."]}}